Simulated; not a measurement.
{"formula": "Nb2PtGa3", "space_group": "P6_3/mmc", "property": "surface energy and work function", "of": {"face": "(0 0 0 1)", "terminations": ["3 Ga, with Nb at 1.41 Å beneath it as cut", "Nb, with Pt at 0.59 Å beneath it as cut"]}, "method": {"name": "r²SCAN on a slab", "program": "dft", "known_error": "In our r²SCAN tests, work functions were 0.2 eV too low on average and up to 0.7 (37 faces of 16 crystals), and five elements' mean surface energies within 21% of measurement; compounds' are untested."}, "notes": ["The surface stress is rough: in our test on one face of a metal, it went from 0.8 to 1.9 N/m with the mesh and the thickness.", "The cut breaks 38.9 Nb–Ga (2.95 to 2.97 Å), 13.0 Pt–Ga (2.54 Å) and 4.3 Nb–Nb (2.82 Å) bonds per nm², for the two new faces together.", "The slab's two sides differ, so its energy and stress are their means, and any pair of numbers is in the order of the terminations.", "The slab is bare and stoichiometric. A learned potential (PET-OMat) chose its cut and starting positions, from which r²SCAN relaxed it, with its middle held. A reconstruction may have been missed, and no other thickness was tried.", "The values leave out spin–orbit coupling."], "values": {"mean_surface_energy_J_per_m2": 2.13, "work_function_eV": [4.43, 4.05], "mean_tensile_surface_stress_averaged_over_directions_N_per_m": 3.3, "outer_atoms_move_out_from_slab_middle_A": [{"Ga": -0.04}, {"Nb": -0.27}]}, "structure": {"cell": {"a": 5.171, "c": 8.029}, "sites": [["Nb", "4f", "1/3", "2/3", 0.0742], ["Pt", "2a", 0, 0, 0], ["Ga", "6h", 0.8267, 0.6534, 0.25]], "relaxed_in": "r²SCAN", "starting_structure": "a calculated one from the Alexandria database", "slab": {"atoms": 24, "thickness_A": 16.1, "surface_cell": {"a": 5.17, "b": 5.17, "gamma": 120.0}}}, "ground_state": {"method": "r²SCAN", "program": "dft", "energy_above_hull_meV_per_atom": 0, "magnetic_order": "none"}, "notes_on_the_results": {"notes": ["Another cut of this face gives 2.01 J/m²."]}, "run_times": {"this_property": ["The learned potential PET-OMat, first guess at the structure, which DFT may not use (12 atoms): 12 s on 4 vCPUs (AMD EPYC).", "The learned potential PET-OMat, screening and relaxations of candidate slabs, 3 runs (at most 112 atoms): from 51 s (1 face) to 5.3 min (12 faces) on 16 vCPUs (AMD EPYC), summing to 7.8 min.", "r²SCAN relaxation in a fixed cell, 5 runs (cell with vacuum): from 35 s (24 atoms, 49 k-points, 6 steps) to 3.8 min (36 atoms, 28 k-points, 7 steps) on 16 vCPUs (Intel Xeon), summing to 11 min.", "r²SCAN single point, 9 runs: from 27 s (12 atoms, 1,122 k-points) to 8.8 min (72 atoms, 36 k-points, cell with vacuum) on 16 vCPUs, summing to 17 min.", "r²SCAN single point (12 atoms, 1,089 k-points): 42 s on 4 vCPUs (Intel Xeon).", "Together these used 9.6 vCPU-hours.", "These runs were for 5 cuts of its faces together."]}}